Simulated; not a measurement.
{"formula": "Sr2GaSnAs", "space_group": "P2_1/m", "property": "orbital make-up of the electronic states", "method": {"name": "r²SCAN+rVV10, with Löwdin's projections of the states", "program": "our DFT code", "known_error": "In our tests on 61 crystals, our DFT code and VASP agreed within 0.05 eV on a centre and 1 point on a share nine times in ten, but another choice of orbitals often changes a share by 10 to 60% of itself, and typically moves a centre by 0.1 eV, or by 0.3 for an early metal's d and 0.7 for a metal's p."}, "notes": ["Our DFT code projects the states on free atoms' orbitals, made orthogonal by Löwdin's method, and our own script averages over energy, so counts and shares are approximate.", "A shell's centre is the mean energy of the middle 80% of its filled states, over all its element's atoms, and its marks are the means around their 10% and 90% points. Its count includes its share of the bonds, so a formally empty shell has one too.", "Energies are from the Fermi level, and states are counted down to −17 eV. A shell may have gaps between its marks, so its centre is a mean and needn't be a level. Weight in a distant band can pull a mark far out, and the centre too.", "Densities of states are of both spins, and are converged to about 5%, except beside narrow peaks and in dips. Those at the Fermi level are averaged over about 0.1 eV, so beside a steep edge they take in its tail.", "The rest of the states lies in shells that aren't named, such as most elements' outer s, or in no orbital, as between the atoms. Most metals' empty p shells aren't projected on, so their neighbours' counts and shares take in part of that weight.", "The empty d shell of Sr is projected on for the shares, and not for the counts.", "The d shell of Sr is wide enough to take in part of the neighbours' states, so its weight at the Fermi level can be too high.", "These states are calculated without spin–orbit coupling, which would split Sn 5p."], "caution": "The crystal's structure or ground state is in some doubt; see the notes after the results.", "values": {"filled_shells": {"Ga 4s": {"electrons_per_atom": 1.2, "centre_eV": -6.96, "lower_mark_eV": -10.8, "upper_mark_eV": -4.1}, "Ga 4p": {"electrons_per_atom": 2.3, "centre_eV": null, "lower_mark_eV": null, "upper_mark_eV": -1.2}, "Sn 5s": {"electrons_per_atom": 1.5, "centre_eV": -7.1, "lower_mark_eV": -8.5, "upper_mark_eV": -3.5}, "Sn 5p": {"electrons_per_atom": 3.5, "centre_eV": -1.75, "lower_mark_eV": -4.7, "upper_mark_eV": -0.8}, "As 4s": {"electrons_per_atom": 1.7, "centre_eV": -10.51, "lower_mark_eV": -10.9, "upper_mark_eV": -6.6}, "As 4p": {"electrons_per_atom": 4.5, "centre_eV": -2.15, "lower_mark_eV": -4.1, "upper_mark_eV": -1.0}}, "states_at_the_fermi_level_per_eV_per_atom": 0.032, "mean_states_per_eV_per_atom_in_ranges_from_the_fermi_level": {"−1.5 to 0 eV": 0.55, "−0.3 to 0 eV": 0.021, "0 to 0.3 eV": 0.23, "0 to 1.5 eV": 0.33}, "shares_at_the_fermi_level_percent": {"Sr 4d": 40, "Ga 4p": 34, "As 4p": 11, "Sn 5p": 8, "Ga 4s": 1, "the rest": 5}, "states_at_the_fermi_level_per_eV_per_atom_of_its_element": {"Sr 4d": 0.032, "Ga 4s": 0.002, "Ga 4p": 0.055, "Sn 5s": 0.0, "Sn 5p": 0.013, "As 4s": 0.0, "As 4p": 0.017}}, "structure": {"cell": {"a": 7.629, "b": 4.475, "c": 9.542, "beta": 106.93}, "sites": [["Sr", "2e", 0.1902, 0.25, 0.4003], ["Sr", "2e", 0.2382, 0.25, 0.9747], ["Ga", "2e", 0.51, 0.25, 0.7346], ["Sn", "2e", 0.6895, 0.25, 0.3], ["As", "2e", 0.8339, 0.25, 0.824]], "relaxed_in": "r²SCAN+rVV10", "starting_structure": "a calculated one from the Open Quantum Materials Database"}, "ground_state": {"method": "r²SCAN+rVV10", "program": "our DFT code", "energy_above_hull_meV_per_atom": 49, "magnetic_order": "none"}, "notes_on_the_results": {"notes": ["Part of Ga 4p lies far down, among the s bands, which pull its lower mark down to −8.8 eV, and can pull its centre too, which comes out at −3.40 eV, so neither is given as a value.", "Within 1.5 eV of the Fermi level the density of states, per eV and atom and averaged over about 0.1 eV, is highest (1.26) at −1.10 eV. It stays above half of that from −1.43 to −0.78 eV. Within 1.5 eV of the Fermi level it is lowest (0.018) at −0.10 eV.", "The remaining notes are on the crystal's structure and ground state.", "The ground state's bands, in r²SCAN+rVV10, touch or overlap only slightly, and that functional can close a real gap."]}, "run_times": {"this_property": ["Our DFT code, r²SCAN+rVV10 single point with density of states, 2 runs (10 atoms, 160 k-points, 1,080-point k-mesh for the density of states): 45 to 55 s each on 16 vCPUs (AMD EPYC).", "Of these, the runs added for the analysis of the shells (methods run: r²SCAN+rVV10) used 12 vCPU-minutes.", "Of these, the runs added for the analysis of the Fermi level (methods run: r²SCAN+rVV10) used 15 vCPU-minutes.", "A calculation may also rest on runs that weren't added for it."]}}